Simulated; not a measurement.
{"formula": "Mg8CoGa2", "space_group": "C2/m", "property": "Bader charges", "method": {"name": "r²SCAN, with Bader's analysis of the density", "program": "our DFT code", "known_error": "In our tests on over 100 crystals, our DFT code's and VASP's mean charges of an element differed by 0.01 e in the median, and by about 0.3 e at most, in perchlorates, where our DFT code's match a calculation with all the electrons."}, "notes": ["Sites are numbered by element in the order of the structure's list, and are given only where an element's atoms differ by 0.05 e or more.", "A Bader charge is not an oxidation state: in a salt it's usually smaller, and in an alloy it also counts how the atoms share the space.", "Our own script averages the atoms' charges, and gives any maximum of the density on a bond between two like atoms of a non-metal or metalloid to those atoms.", "Electrons between the atoms, as in an electride, count as an atom's unless the density has a maximum there.", "The remaining notes are on the crystal's structure and ground state.", "r²SCAN puts the magnetic metals Cr, Fe and Co too low in energy beside many of their compounds, so one that has been made can seem unstable, most of all where that element is among its competing phases.", "r²SCAN can give a metal moments that are too large, or that the real one lacks, and can choose the wrong order."], "values": {"mean_charges_e": {"Mg": 1.37, "Co": -4.5, "Ga": -3.24}, "charges_of_unlike_sites_e": {"Mg1": 1.34, "Mg2": 1.41, "Mg3": 1.37, "Mg4": 1.37}, "mean_basin_volumes_Å3": {"Mg": 8.4, "Co": 54.5, "Ga": 47.3}}, "structure": {"cell": {"a": 15.43, "b": 4.562, "c": 6.702, "beta": 113.48}, "sites": [["Mg", "4i", 0.0991, 0, 0.4338], ["Mg", "4i", 0.1609, 0, 0.9293], ["Mg", "4i", 0.3145, 0, 0.7389], ["Mg", "4i", 0.4783, 0, 0.209], ["Co", "2a", 0, 0, 0], ["Ga", "4i", 0.3188, 0, 0.3224]], "relaxed_in": "r²SCAN", "starting_structure": "a calculated one from the Alexandria database"}, "ground_state": {"method": "r²SCAN", "program": "our DFT code", "energy_above_hull_meV_per_atom": 83, "magnetic_order": "antiferromagnetic"}, "run_times": {"this_property": ["Our DFT code, r²SCAN single point with Bader charges (22 atoms, 216 k-points, spin-polarised): 3.9 min on 16 vCPUs (AMD EPYC)."]}}